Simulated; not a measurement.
{"property": "XPS core-level shifts at a defect", "host": "β-Si₃N₄", "formula": "Si3N4", "space_group": "P6_3/m", "defect": "C on a site of N next to Si on a site of N", "symbol": "C_N–Si_N(0)", "charge": 0, "series": ["Core-level shifts of C in β-Si₃N₄", "Core-level shifts of the host's atoms around a guest on a site of N next to Si on a site of N in β-Si₃N₄"], "method": "Every value is calculated by DFT, and not measured, in the plane-wave PAW program VASP 6.6.1. The cell has 168 sites, on a lattice from r²SCAN in our DFT code, with one mean-value k-point, a cutoff of 410 eV and the PAW files C, N and Si_GW. The start is the lowest state of this charge in an earlier search of many sites, shapes and spins, in r²SCAN and HSE06. Its relaxation is in the meta-GGA r²SCAN, as a closed shell. That state's bonds, charges and core levels are used to choose at most three atoms, within 5.5 Å of the defect. On that structure, r²SCAN, the screened hybrid HSE06 and the GGA PBEsol give each one's binding energy as the difference of two total energies (ΔSCF), without and with a whole core hole. Its electron leaves the cell, the valence electrons relax, and the atoms and the other core electrons are held. The hole has no spin, and there is no spin–orbit coupling. Such an energy holds a constant of the PAW file, so only its shift is given, from a reference in the same supercell. Our own code aligns each cell with the perfect one by its far atoms' core levels, and takes out the potential of a charged defect's images, as Kumagai and Oba's point charges (Phys. Rev. B 89, 195205) in the crystal's calculated static permittivity. Bader charges are from critic2, with the smooth valence density summed in the whole density's basins, so they can differ from all-electron ones. The warm-ups start from neutral atoms' density, which in a charged cell draws a harmless warning from VASP's mixer (BRMIX).", "definitions": "A positive shift is to a higher binding energy. It's that between two peaks of one sample, with one Fermi level, in the limit of few defects. A defect that moves the Fermi level also moves all the peaks together, which isn't counted. A charged defect's own potential is counted, with no screening by free carriers or by a nearby defect of the other sign. The initial-state part is from the Kohn–Sham core level in the ground state, and the screening part is the rest, which is negative where the electrons screen the hole better than at the reference. The final state is the one that an SCF with a closed shell reached, and there are no satellites, widths or intensities. Few atoms lie beside a dilute defect, so a shift doesn't show that its peak could be seen. A small v is a vacancy.", "lab_check": "This method missed its lab check, whose mark was a mean miss of 25%. On 36 shifts of a host's atom with one or two known bonds changed, r²SCAN's mean miss was 0.63 eV, or 56% of the measured shifts' mean size (59% in HSE06 and 52% in PBEsol). Of the 34 that were measured at 0.3 eV or more, it gave 33 the right sign and 1 almost no shift, but it gave the smaller shift of Si–H in silicon the wrong sign. All are lines of O, C, Si, Ge or As, so no metal's line was checked, and none was measured at a lone defect in a bulk crystal. They are of the same bond at a surface, at an interface or in a film, where its strain, screening and charge differ. Our shift was too large in 13 of the 14 where our defect was charged (mostly O–H), and too small in 15 of the 22 where it was neutral. On 6 shifts between two forms of a guest, mostly in heavily doped or implanted samples, r²SCAN's mean miss was 2.55 eV (89%), with every sign right. Most of that miss is from two shifts in SiO₂ between forms of opposite charge, which it made about 2.5 times too large.", "known_error": "In our tests in r²SCAN, a cell about twice as large moved 35 shifts at 16 charged defects by a mean 0.02 eV (1.5% of their mean size) and at most 0.08, and 12 shifts at 6 neutral ones by a mean 0.04 eV (6%) and at most 0.15, at a deep defect in silicon. A cutoff of 600 eV with harder PAW files for the light elements moved 20 shifts by a mean 0.01 eV (0.7%). Like atoms' core levels in the perfect cells differ by up to 0.04 eV, and mostly by under 0.01, so a shift of under 0.1 eV means little. Searching 61 defects again, with three times the random moves, found a lower state at 7 of their 183 stable charges (4%).", "notes": ["In our tests on a few gas molecules, the frozen core of this PAW file for Si made Si 2p shifts about 10% larger than all-electron ΔSCF's in PySCF with bonds to F or Cl, and about 20% with bonds to O."], "lines": [{"line": "C 1s", "atom": "C2", "which": "the defect's own C", "neighbours_in_r²SCAN": "4 Si at 1.86 to 1.93 Å", "against": "the line of C_Si(0) in the same crystal", "shift_eV": {"r²SCAN": -6.65, "HSE06": -6.74, "PBEsol": -6.31}, "agreement_between_methods": "The three methods agree on the sign. They span 0.43 eV, or 7% of their mean size.", "parts_in_r²SCAN_eV": {"initial_state": -6.28, "screening": -0.37}, "alignment_and_images_included_in_r²SCAN_eV": 0.16, "reference_sites_in_r²SCAN": [{"neighbours": "4 N at 1.52 to 1.54 Å", "Bader_charge_e": 1.2}]}, {"line": "Si 2p", "atom": "Si1", "which": "part of the defect itself, on no site of Si's own or sharing one", "neighbours_in_r²SCAN": "1 C at 1.93 Å and 3 Si at 2.17 Å", "against": "the line of Si in the perfect crystal", "shift_eV": {"r²SCAN": -3.73, "HSE06": -3.66, "PBEsol": -3.39}, "agreement_between_methods": "The three methods agree on the sign. They span 0.34 eV, or 9% of their mean size.", "parts_in_r²SCAN_eV": {"initial_state": -3.08, "screening": -0.65}, "alignment_and_images_included_in_r²SCAN_eV": 0.08, "reference_sites_in_r²SCAN": [{"neighbours": "4 N at 1.73 to 1.74 Å", "Bader_charge_e": 3.08}]}, {"line": "N 1s", "atom": "N17", "which": "of the N at and around the defect, the one with the largest initial-state shift, which is on or near a site of its own, 3.3 Å from the nearest part of the defect", "neighbours_in_r²SCAN": "3 Si at 1.75 to 1.76 Å", "against": "the line of N on the same kind of site in the perfect crystal", "shift_eV": {"r²SCAN": 0.36, "HSE06": 0.37, "PBEsol": 0.34}, "shift_from_the_mean_line_of_all_its_sites_eV": {"r²SCAN": 0.06, "HSE06": 0.07, "PBEsol": 0.06}, "agreement_between_methods": "The three methods agree on the sign. They span 0.03 eV, or 8% of their mean size.", "parts_in_r²SCAN_eV": {"initial_state": 0.53, "screening": -0.17}, "alignment_and_images_included_in_r²SCAN_eV": 0.08, "reference_sites_in_r²SCAN": [{"share": 0.75, "neighbours": "3 Si at 1.73 to 1.74 Å", "Bader_charge_e": -2.31, "shift_from_the_mean_eV": 0.1}, {"is_this_atom's": true, "share": 0.25, "neighbours": "3 Si at 1.73 Å", "Bader_charge_e": -2.31, "shift_from_the_mean_eV": -0.3}]}], "structure_in_r²SCAN": {"shape": "One Si lies 0.60 Å from a 3-fold site of N, with 1 C at 1.93 Å and 3 Si at 2.17 Å. One C lies 0.38 Å from a 3-fold site of N, with 4 Si at 1.86 to 1.93 Å. Those two atoms are 1.93 Å apart. The site of N that holds Si is of kind 2 of 2, which has 3 Si at 1.73 Å in the perfect crystal. The site of N that holds C is of kind 2 of 2, which has 3 Si at 1.73 Å in the perfect crystal.", "largest_force_eV_per_Å": 0.02, "triplet_above_the_closed_shell_at_this_structure_and_k_point_eV": 4.21, "nearest_and_most_shifted_atoms": {"columns": "atom, x, y and z (Å from the defect's middle), and initial-state shift (eV; C 1s, N 1s and Si 2p) from its own site in the perfect crystal, or for one of the defect's own atoms from its reference", "rows": ["Si1 0.000 0.000 -0.963 -3.08", "C2 0.000 0.000 0.963 -6.28", "Si3 -1.470 1.087 1.294 -0.20", "Si4 -0.206 -1.817 1.293 -0.20", "Si5 1.676 0.731 1.294 -0.20", "Si6 -0.205 -2.087 -1.532 -0.75", "Si7 1.910 0.867 -1.532 -0.75", "Si8 -1.705 1.221 -1.532 -0.75", "N9 1.425 2.455 1.329 -0.05", "N10 1.412 -2.462 1.329 -0.05", "N11 -2.838 0.010 1.329 -0.05", "N12 -1.000 -2.551 -0.070 -0.22", "N13 -1.709 2.142 -0.070 -0.22", "N14 2.710 0.411 -0.070 -0.22", "N15 1.427 -2.624 -1.573 -0.15", "N16 1.558 2.549 -1.573 -0.15", "N17 0.000 0.000 -4.310 +0.53", "Si18 1.608 0.695 -4.427 +0.23", "Si19 -0.203 -1.739 -4.427 +0.23", "Si20 -1.405 1.045 -4.427 +0.23"]}, "references": {"C_Si(0)": "One C lies on a 4-fold site of Si, with 4 N at 1.52 to 1.54 Å."}, "primitive_cell_Å": ["0.0000 0.0000 -2.9061", "3.8027 -6.5865 0.0000", "-7.6055 0.0000 0.0000"], "supercell_matrix": [[0, 2, 1], [0, 1, -1], [-4, -1, 0]], "nearest_image_Å": 13.2}, "run_times": ["r²SCAN relaxation in VASP, with core levels and a triplet's single point (168 atoms): 852 s on 16 vCPUs (AMD EPYC).", "r²SCAN relaxation of the perfect cell in VASP, with core levels and Bader charges (168 atoms): 447 s on 16 vCPUs (AMD EPYC).", "r²SCAN relaxation in VASP, with core levels, a triplet's single point and Bader charges (168 atoms): 821 s on 16 vCPUs (AMD EPYC).", "r²SCAN single point in VASP, and its Bader charges in critic2, 3 runs (168 atoms): 188 to 265 s each on 16 vCPUs (AMD EPYC, Intel Xeon).", "r²SCAN single points without a core hole and with each, in VASP, from a semilocal warm-up, 4 runs (168 atoms): 382 to 773 s each on 16 vCPUs (AMD EPYC).", "HSE06 single point without a core hole, in VASP, from a semilocal warm-up, 3 runs (168 atoms): 684 to 851 s each on 16 vCPUs (AMD EPYC, Intel Xeon).", "HSE06 single point with a core hole, in VASP, from a semilocal warm-up, 7 runs (168 atoms): 740 to 1,046 s each on 16 vCPUs (AMD EPYC, Intel Xeon).", "PBEsol single points without a core hole and with each, in VASP, from a semilocal warm-up, 4 runs (168 atoms): 148 to 357 s each on 16 vCPUs (AMD EPYC, Intel Xeon).", "PBEsol single point without a core hole, in VASP, from a semilocal warm-up (168 atoms): 168 s on 16 vCPUs (AMD EPYC)."]}